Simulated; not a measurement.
{"title": "HF breaking the last Si–O back bond of (*O)Si(CH₃)₃, on α-cristobalite SiO₂(101) with 4.9 single silanols per nm²", "sort": "cleavage of the last back bond", "process": "chemical etching, by neutral molecules or atoms in a vacuum, with no ions, light or solvent", "equation": "(*O)Si(CH₃)₃ + HF(g) → *OH + SiF(CH₃)₃(g)", "notation": "A star marks an atom that is bound to the rest of the solid, a dot a dangling bond, and (g) one molecule or atom in the gas.", "surface": "α-cristobalite SiO₂(101) with 4.9 single silanols per nm². In place of one OH, a further Si atom with CH₃, CH₃ and CH₃ was bound to the surface through O.", "molecules": ["HF, hydrogen fluoride"], "series": [{"series": "A molecule breaks one of a surface atom's bonds (the proton's relay: none; the surface: α-cristobalite SiO₂(101) with 4.9 single silanols per nm²; the site: 1; the bond: to *O (a back bond); the atom's end groups: (CH₃)₃; the atom's bonds to the solid: 1; the added atom: Si through O)", "what_changes": "the etchant", "here": "HF"}, {"series": "A molecule breaks one of a surface atom's bonds (the etchant: HF; the surface: α-cristobalite SiO₂(101) with 4.9 single silanols per nm²; the site: 1; the bond: to *O (a back bond); the atom's end groups: (CH₃)₃; the atom's bonds to the solid: 1; the added atom: Si through O)", "what_changes": "the proton's relay", "here": "none"}, {"series": "A molecule breaks one of a surface atom's bonds (the etchant: HF; the proton's relay: none; the surface: α-cristobalite SiO₂(101) with 4.9 single silanols per nm²; the site: 1; the bond: to *O (a back bond); the atom's bonds to the solid: 1; the added atom: Si through O)", "what_changes": "the atom's end groups", "here": "(CH₃)₃"}], "method": {"slab": "The slab was cut from the bulk crystal, with two sheets of tetrahedra. Its lowest layers are held at the bulk's places, and their cut bonds are capped with H. Its top was annealed with the learned potential PET-MAD-S 1.6, and r²SCAN+rVV10 then chose among several forms. For this record DFT relaxed all but the 40 held atoms of the slab's 124 (Si₃₃C₃H₂₄O₆₄), in a periodic cell of 12.86 by 12.86 Å at 99° (1.63 nm²) that is 27.5 Å high. The cell's sides and the held atoms' places were set beforehand, with our DFT code, another plane-wave PAW code.", "dft": "Plane-wave PAW DFT in VASP 6.6.1, with a cutoff of 500 eV, the Γ point alone, Gaussian smearing of 0.01 eV and a dipole correction. Each gas is one molecule in a box, at the same cutoff. The PAW datasets are VASP's C_GW_new, F_GW_new, H_GW, O_GW_new and Si, whose projectors are applied in real space on slabs. Structures were converged on r²SCAN+rVV10's own forces, to 0.03 eV/Å unless a doubt says otherwise, by our optimiser, in which a learned potential only chooses the next point. Each energy is then a single point from a fresh start, with its total moment held at a whole number. Where a closed shell on a slab had orbitals that polarise easily, or a narrow gap, a start with opposed moments was tried too, and a triplet if that won, if the gap was narrow or, in r²SCAN+rVV10, if one atom had filled and empty levels close together. A molecule with a small gap was tried at other total moments. Other methods began from r²SCAN+rVV10's moments, and on a slab kept an open shell's total. The lowest state is given, and that search can miss a lower one. The values in HSE06-D3(BJ), rev-vdW-DF2 and RPBE are such single points on r²SCAN+rVV10's structures, and not those methods' own minima or saddles. RPBE has no dispersion term, so can put a state that dispersion binds, as it does a large adsorbed molecule, far too high. Short launches in RPBE start each run, seed its spins, and print the charges of r²SCAN+rVV10's orbitals, which they then hold still. Their energies and forces, of which VASP can warn, aren't used. HSE06's exact exchange is on VASP's coarser grid (PRECFOCK = Fast), which by an estimate puts about 1% of such cases off by 0.02 to 0.05 eV, or over 10% of a small value.", "search": "Paths were searched with the potential PET-MAD (PET-MAD-S 1.6, learned from r²SCAN without spin), with D3(BJ) added. From 1 choice of reacting atoms it relaxed 179 poses with the bonds half made, tried to climb from 26 of them to saddles, and drove the bonds from 16 other starts, and found 25 paths, repeats included. 5 of the lowest paths were then tried in DFT. The record gives one that runs downhill from the gas if there is one, and otherwise the lowest, preferring those without side reactions. Each saddle has a negative curvature in DFT, and was followed down on both sides. A lower path, or another reaction altogether, may exist. Any barrier between the gas and the path's start wasn't searched for in DFT. Beside those counts, a second search from 40 new starts, with another learned potential, offered DFT two further paths. The lowest product was also sought by a second search, from new starts.", "clusters": "A value “on a cluster” is the slab's in HSE06-D3(BJ), plus the named method's less HSE06-D3(BJ)'s on C3H13FOSi2, which is cut from each structure around the reacting atoms, with H on its 3 cut bonds. A gas is its own cluster. Those runs are PySCF's, all-electron and scalar-relativistic (X2C), with density fitting and no counterpoise correction. The functionals are in x2c-TZVPPall with added diffuse functions, and the VV10 and rVV10 terms are evaluated on densities that were converged without them. CCSD(T) is on restricted Hartree–Fock orbitals in x2c-TZVPPall, with a frozen core, and without the empty natural orbitals that MP2 and HSE06 hardly fill. MP2 adds those orbitals and the step to x2c-QZVPPall with diffuse functions, without extrapolating. Whatever the cluster leaves out, such as most of a molecule's binding by dispersion, stays the hybrid's. As a test of the cut, the change from r²SCAN+rVV10 to HSE06-D3(BJ) in the barrier differs by 0.03 eV between cluster and slab, or 2% of that value. In six steps of deposition, ωB97M-V's values on a cluster lay a mean 0.07 eV (6%) from its values on the whole slab in our DFT code, mostly binding more, and 0.19 eV (25%) for one adsorption.", "zero_point_terms": "They are harmonic, from the vibrations of 17 atoms at and around the reacting bonds, with all the others held. DFT's are from central differences of 0.03 Å, which soften the turning of an X–H, so that a free H₂'s or HF's reads up to about 200i cm⁻¹. "}, "known_errors": ["Where 17 saddles from the same search were set against experiments, mostly for small molecules on silicon and metals, r²SCAN+rVV10's energy from the gas was off by 0.38 eV on average (70% of their mean size), and too low in 16. Against seven measured activation energies of eliminations from silanes, halodisilanes and germanes in the gas, r²SCAN+rVV10 with zero-point terms was off by 0.18 eV on average (8%), and missed our mark on the changes between like reactions (0.28 eV off, or about 100% of their mean size). On those molecules ωB97M-V (7%) and CCSD(T) (5%) met our marks. The highest step of one atom's removal didn't predict the measured activation energies of eight whole etches of Si and SiO₂, and missed our mark. Three of those, all by halogens or their atoms, had a stage for which no path to a stable product was found, and the other five were off by 0.8 eV on average (about 80%). These checks, and any counts of repeated searches, are from calculations in our DFT code, another code. The quickest 26 of 28 steps that were searched afresh in both codes had the same sort of outcome, though in one a search found only a part of the path. Their r²SCAN+rVV10 barriers and other energies differed by a mean 0.018 eV (under 2%), and by at most 0.05 eV but for two reaction energies (0.13 and 0.28 eV), whose searches probably found different products. The other 2 weren't compared.", "In a random 44 steps with a whole barrier, a harder search from another seed moved that by a mean 0.04 eV (3%), and lowered no highest saddle by over 0.05 eV, but in two it found only a barrier 0.3 or 0.5 eV (5 or 48%) higher. Of eight with a partial or stray path, it lowered one by 1.05 eV (75% of those barriers' mean). Of 11 with no barrier, it gave a saddle in one. ", "Energies are electronic ones, extrapolated to no smearing, with no zero-point, thermal or entropy terms and no spin–orbit coupling. They hold for this slab and coverage, and the slab's size wasn't varied for this case."], "doubts": ["Some of these results are doubtful; see the notes after them."], "reacting_bonds": {"mechanism_searched": "The reacting Si atom gains F, and the O atom from which it parts gains H.", "site_and_mechanism": "directly", "bonds_to_form": ["Si112–F125", "O111–H126"], "bonds_to_break": ["F125–H126", "Si112–O111"]}, "outcome": "One saddle was found on the path.", "values": [{"quantity": "barrier", "definition": "The energy of the saddle less that of the adsorbed complex. The path itself starts 0.15 eV above the latter, and no barrier between those two was calculated.", "eV": {"r²SCAN+rVV10": 1.45, "CCSD(T) on a cluster": 1.57, "HSE06-D3(BJ)": 1.56, "rev-vdW-DF2": 1.37, "RPBE": 1.42, "ωB97M-V on a cluster": 1.47}, "agreement": "The slab's 3 methods with dispersion span 0.19 eV, or 13% of r²SCAN+rVV10's value.", "zero_point_term_to_add_eV": {"r²SCAN+rVV10": -0.01}}, {"quantity": "saddle's energy from the gas", "definition": "The energy of the saddle less that of the reactants apart. It's negative where the saddle lies below the gas's level.", "eV": {"r²SCAN+rVV10": 0.72, "CCSD(T) on a cluster": 0.98, "HSE06-D3(BJ)": 0.9, "rev-vdW-DF2": 0.71, "RPBE": 1.14, "ωB97M-V on a cluster": 0.84}, "agreement": "The slab's 3 methods with dispersion agree on the sign, and span 0.19 eV, or 26% of r²SCAN+rVV10's value. RPBE, without dispersion, has the same sign as r²SCAN+rVV10.", "zero_point_term_to_add_eV": {"r²SCAN+rVV10": 0.09}}, {"quantity": "reverse barrier", "definition": "The energy of the saddle less that of the path's end.", "eV": {"r²SCAN+rVV10": 1.46, "CCSD(T) on a cluster": 1.57, "HSE06-D3(BJ)": 1.52, "rev-vdW-DF2": 1.36, "RPBE": 1.6, "ωB97M-V on a cluster": 1.49}, "agreement": "The slab's 3 methods with dispersion span 0.16 eV, or 11% of r²SCAN+rVV10's value.", "zero_point_term_to_add_eV": {"r²SCAN+rVV10": 0.01}}, {"quantity": "adsorption energy", "definition": "The energy of the adsorbed complex less that of the reactants apart. It's negative where the gas binds, before it reacts. Only places near the reacting sites were searched.", "eV": {"r²SCAN+rVV10": -0.73, "CCSD(T) on a cluster": -0.59, "HSE06-D3(BJ)": -0.66, "rev-vdW-DF2": -0.66, "RPBE": -0.28, "ωB97M-V on a cluster": -0.63}, "agreement": "The slab's 3 methods with dispersion agree on the sign, and span 0.07 eV, or 10% of r²SCAN+rVV10's value. RPBE, without dispersion, has the same sign as r²SCAN+rVV10.", "zero_point_term_to_add_eV": {"r²SCAN+rVV10": 0.1}}, {"quantity": "reaction energy", "definition": "The energy of the products apart less that of the reactants apart. It's negative where the step releases energy. The surface after was relaxed from this path's end, and may not be in its lowest form.", "eV": {"r²SCAN+rVV10": -0.16, "CCSD(T) on a cluster": 0.0, "HSE06-D3(BJ)": -0.01, "rev-vdW-DF2": -0.13, "RPBE": -0.52, "ωB97M-V on a cluster": -0.04}, "agreement": "The slab's 3 methods with dispersion agree on the sign, and span 0.15 eV, or 94% of r²SCAN+rVV10's value. RPBE, without dispersion, has the same sign as r²SCAN+rVV10.", "zero_point_term_to_add_eV": {"r²SCAN+rVV10": 0.05}}, {"quantity": "reaction energy before anything leaves", "definition": "The energy of the path's end less that of the reactants apart.", "eV": {"r²SCAN+rVV10": -0.75, "CCSD(T) on a cluster": -0.59, "HSE06-D3(BJ)": -0.62, "rev-vdW-DF2": -0.65, "RPBE": -0.46, "ωB97M-V on a cluster": -0.65}, "agreement": "The slab's 3 methods with dispersion agree on the sign, and span 0.13 eV, or 17% of r²SCAN+rVV10's value. RPBE, without dispersion, has the same sign as r²SCAN+rVV10.", "zero_point_term_to_add_eV": {"r²SCAN+rVV10": 0.08}}, {"quantity": "desorption energy of what leaves", "definition": "The energy of the products apart less that of the path's end. It includes the surface's relaxation afterwards, and no barrier to it was searched for.", "eV": {"r²SCAN+rVV10": 0.59, "CCSD(T) on a cluster": 0.59, "HSE06-D3(BJ)": 0.61, "rev-vdW-DF2": 0.52, "RPBE": -0.06, "ωB97M-V on a cluster": 0.61}, "agreement": "The slab's 3 methods with dispersion agree on the sign, and span 0.09 eV, or 15% of r²SCAN+rVV10's value. RPBE, without dispersion, has the opposite sign to r²SCAN+rVV10.", "zero_point_term_to_add_eV": {"r²SCAN+rVV10": -0.03}}], "rate_constants": {"about": "log₁₀ of rates in s⁻¹ over one saddle at one site, by harmonic transition-state theory. Each takes its method's energies, and r²SCAN+rVV10's quantum vibrations of the atoms that the zero-point terms cover, with those under 50 cm⁻¹ raised to that. The spread is that of the methods with dispersion. It isn't the whole error, since tunnelling, other paths, anharmonic motion and the other atoms' entropy are left out. None is given where a barrier is too low for the theory, or from a molecule that the method binds by under 3kT. They haven't been checked against measurements, and aren't rates of growth or etching.", "tables": [{"of": "From the gas over the saddle. It's for a free site and an ideal gas at 1 Torr, and holds while adsorbed molecules mostly desorb again. None is given where they would mostly fill the site.", "rates": [{"celsius": 25, "log10_per_second": {"r²SCAN+rVV10": null, "CCSD(T) on a cluster": -15.2, "HSE06-D3(BJ)": -13.9, "rev-vdW-DF2": -10.7, "RPBE": -17.9, "ωB97M-V on a cluster": -12.9}}, {"celsius": 250, "log10_per_second": {"r²SCAN+rVV10": -5.2, "CCSD(T) on a cluster": -7.8, "HSE06-D3(BJ)": -7.0, "rev-vdW-DF2": -5.2, "RPBE": -9.3, "ωB97M-V on a cluster": -6.4}, "spread_in_decades": 2.6}, {"celsius": 600, "log10_per_second": {"r²SCAN+rVV10": -2.2, "CCSD(T) on a cluster": -3.7, "HSE06-D3(BJ)": -3.3, "rev-vdW-DF2": -2.2, "RPBE": -4.7, "ωB97M-V on a cluster": -2.9}, "spread_in_decades": 1.5}]}, {"of": "From the adsorbed complex over the saddle. The molecule can desorb instead, so this doesn't rank gases by how readily they react.", "rates": [{"celsius": 25, "log10_per_second": {"r²SCAN+rVV10": -11.6, "CCSD(T) on a cluster": -13.6, "HSE06-D3(BJ)": -13.5, "rev-vdW-DF2": -10.3, "RPBE": -11.1, "ωB97M-V on a cluster": -12.0}, "spread_in_decades": 3.3}, {"celsius": 250, "log10_per_second": {"r²SCAN+rVV10": -1.0, "CCSD(T) on a cluster": -2.2, "HSE06-D3(BJ)": -2.1, "rev-vdW-DF2": -0.3, "RPBE": -0.7, "ωB97M-V on a cluster": -1.3}, "spread_in_decades": 1.9}, {"celsius": 600, "log10_per_second": {"r²SCAN+rVV10": 4.6, "CCSD(T) on a cluster": 3.9, "HSE06-D3(BJ)": 4.0, "rev-vdW-DF2": 5.1, "RPBE": null, "ωB97M-V on a cluster": 4.5}, "spread_in_decades": 1.2}]}, {"of": "Backwards from the path's end over the saddle. The molecule can desorb instead, so this doesn't rank gases by how readily they react.", "rates": [{"celsius": 25, "log10_per_second": {"r²SCAN+rVV10": -13.2, "CCSD(T) on a cluster": -15.0, "HSE06-D3(BJ)": -14.0, "rev-vdW-DF2": -11.4, "RPBE": null, "ωB97M-V on a cluster": -13.6}, "spread_in_decades": 3.6}, {"celsius": 250, "log10_per_second": {"r²SCAN+rVV10": -2.6, "CCSD(T) on a cluster": -3.7, "HSE06-D3(BJ)": -3.1, "rev-vdW-DF2": -1.7, "RPBE": null, "ωB97M-V on a cluster": -2.9}, "spread_in_decades": 2.0}, {"celsius": 600, "log10_per_second": {"r²SCAN+rVV10": 2.9, "CCSD(T) on a cluster": 2.3, "HSE06-D3(BJ)": 2.6, "rev-vdW-DF2": 3.5, "RPBE": null, "ωB97M-V on a cluster": 2.8}, "spread_in_decades": 1.2}]}]}, "notes": ["A separate search over sites and conformers found no product of this equation alone that lies more than 0.05 eV below this path's."], "states": {"about": "All of these are r²SCAN+rVV10's, unless a key names another method. An atom's number is its place in the cell, and a bonded neighbour is any atom within about 1.3 times the sum of the covalent radii, which at a saddle can be a mere contact. Energies count from the surface before the step, with any arriving gas far away. An imaginary wavenumber is from DFT's curvature along a direction that the optimiser's model gave, so its size is roughly a lower limit. Stiff vibrations are the harmonic ones above 1300 cm⁻¹, of the atoms around the reacting bonds alone. A slab's gap and edges are those of the whole thin slab at its k-points, surface states and underside included, so they aren't the material's own. Where a molecule has no bound empty level, its LUMO is a state of its box. The dipole is the whole cell's, and is positive where its positive end is on top. Bader's charges are from VASP's smooth valence density, in basins that critic2 found, and in tests lay up to 0.23 e from those of our DFT code (about 6% of Si's, and 10% of H's). ", "in_order": [{"state": "the surface before the step", "is": "a minimum", "lengths_Å": {"Si112–O111": 1.67}, "bonded_neighbours_Å": {"O111": "Si81 1.61, Si112 1.67", "Si112": "O111 1.67, C113 1.86, C117 1.86, C121 1.86"}, "bader_charges_e": {"O111": -1.64, "Si112": 2.9}, "gap_eV": {"r²SCAN+rVV10": 5.93, "HSE06-D3(BJ)": 6.76}, "band_edges_from_the_vacuum_eV": {"r²SCAN+rVV10": {"highest_filled": -7.3, "lowest_empty": -1.37}, "HSE06-D3(BJ)": {"highest_filled": -7.98, "lowest_empty": -1.21}}, "dipole_e_Å": 0.12, "angles_deg": {"Si112–O111–Si81": 137}}, {"state": "the arriving gas", "is": "a molecule of HF", "lengths_Å": {"F125–H126": 0.92}, "stiff_vibrations_per_cm": [4055], "bonded_neighbours_Å": {"F125": "H126 0.92", "H126": "F125 0.92"}, "bader_charges_e": {"F125": -0.77, "H126": 0.77}, "homo_lumo_gap_eV": {"r²SCAN+rVV10": 9.72, "HSE06-D3(BJ)": 10.73}}, {"state": "the adsorbed complex", "is": "a minimum off the path, the lowest that was found with the gas whole, which may lie at another site", "energy_eV": -0.73, "lengths_Å": {"F125–H126": 0.99, "H126–O111": 1.45, "F125–H101": 1.79}, "bonded_neighbours_Å": {"H101": "O97 0.97", "O111": "Si81 1.64, Si112 1.72", "F125": "H126 0.99", "H126": "F125 0.99"}, "bader_charges_e": {"H101": 0.69, "O111": -1.61, "F125": -0.82, "H126": 0.77, "sum over the atoms from the gas": -0.05}, "gap_eV": {"r²SCAN+rVV10": 6.36, "HSE06-D3(BJ)": 7.17}, "dipole_e_Å": 0.16}, {"state": "the path's start", "is": "a minimum", "energy_eV": -0.58, "lengths_Å": {"Si112–F125": 3.27, "O111–H126": 1.57, "F125–H126": 0.97, "Si112–O111": 1.71}}, {"state": "the saddle", "is": "a saddle", "energy_eV": 0.72, "lengths_Å": {"Si112–F125": 2.0, "O111–H126": 1.01, "F125–H126": 1.56, "Si112–O111": 1.93}, "angles_deg": {"H126–F125–Si112": 75, "O111–Si112–F125": 70, "F125–H126–O111": 122, "Si112–O111–H126": 91}, "imaginary_wavenumber_per_cm": 203, "bonded_neighbours_Å": {"O111": "H126 1.01, Si81 1.67, Si112 1.93", "Si112": "C113 1.86, C121 1.86, C117 1.89, O111 1.93, F125 2.00", "F125": "Si112 2.00", "H126": "O111 1.01"}, "bader_charges_e": {"O111": -1.57, "Si112": 2.87, "F125": -0.83, "H126": 0.73}, "gap_eV": {"r²SCAN+rVV10": 5.33, "HSE06-D3(BJ)": 6.16}, "dipole_e_Å": -0.12}, {"state": "the path's end", "is": "a minimum", "energy_eV": -0.75, "lengths_Å": {"Si112–F125": 1.65, "O111–H126": 0.97, "F125–H126": 3.7, "Si112–O111": 3.55}, "bonded_neighbours_Å": {"O111": "H126 0.97, Si81 1.62", "Si112": "F125 1.65, C113 1.85, C117 1.85, C121 1.85", "F125": "Si112 1.65", "H126": "O111 0.97"}, "bader_charges_e": {"O111": -1.49, "Si112": 2.88, "F125": -0.86, "H126": 0.69}, "gap_eV": {"r²SCAN+rVV10": 6.45, "HSE06-D3(BJ)": 7.27}, "dipole_e_Å": 0.3}, {"state": "the surface after the step", "is": "a minimum", "lengths_Å": {"O111–H126": 0.97}, "stiff_vibrations_per_cm": [3766], "bonded_neighbours_Å": {"O111": "H126 0.97, Si81 1.63", "H126": "O111 0.97"}, "bader_charges_e": {"O111": -1.47, "H126": 0.68}, "gap_eV": {"r²SCAN+rVV10": 6.71, "HSE06-D3(BJ)": 7.76}, "band_edges_from_the_vacuum_eV": {"r²SCAN+rVV10": {"highest_filled": -8.31, "lowest_empty": -1.6}, "HSE06-D3(BJ)": {"highest_filled": -9.21, "lowest_empty": -1.45}}, "dipole_e_Å": -0.1}, {"state": "the leaving gas", "is": "a molecule of SiC₃H₉F", "lengths_Å": {"Si112–F125": 1.61}, "bonded_neighbours_Å": {"Si112": "F125 1.61, C113 1.86, C117 1.86, C121 1.86", "F125": "Si112 1.61"}, "bader_charges_e": {"Si112": 2.92, "F125": -0.86}, "homo_lumo_gap_eV": {"r²SCAN+rVV10": 7.29, "HSE06-D3(BJ)": 7.62}}]}, "structures": {"about": "Positions in Å of the reacting groups and the atoms that hold them, with the vacuum along +z. The minima and saddles are r²SCAN+rVV10's. The slab is periodic in its plane, so two bonded atoms may be printed a cell apart.", "the path's start": "Si81 5.09 12.28 12.79; O111 5.08 11.63 14.29; Si112 6.08 11.73 15.67; C113 6.18 10.00 16.34; H114 6.55 10.04 17.38; H115 5.22 9.49 16.35; H116 6.90 9.41 15.78; C117 7.78 12.34 15.24; H118 8.19 11.83 14.37; H119 7.82 13.41 15.05; H120 8.44 12.12 16.09; C121 5.20 12.88 16.82; H122 5.07 13.87 16.37; H123 4.21 12.49 17.09; H124 5.76 13.01 17.75; F125 3.07 10.49 15.33; H126 3.83 10.86 14.85", "the saddle": "Si81 5.07 12.29 12.71; O111 4.92 11.54 14.19; Si112 4.52 12.06 16.01; C113 5.10 10.77 17.21; H114 5.70 11.22 18.00; H115 4.27 10.21 17.65; H116 5.74 10.04 16.69; C117 5.93 13.31 15.96; H118 6.89 12.86 15.69; H119 5.74 14.15 15.28; H120 6.04 13.74 16.96; C121 3.06 13.16 16.38; H122 2.94 13.90 15.58; H123 2.12 12.64 16.53; H124 3.30 13.74 17.27; F125 3.20 10.69 15.38; H126 4.25 10.79 14.23", "the path's end": "Si81 5.05 12.24 12.75; O111 4.84 11.50 14.18; Si112 3.67 13.91 16.50; C113 4.48 12.56 17.47; H114 5.11 12.97 18.26; H115 3.74 11.90 17.94; H116 5.11 11.95 16.82; C117 4.84 14.91 15.49; H118 5.57 14.29 14.97; H119 4.31 15.51 14.74; H120 5.39 15.61 16.13; C121 2.56 14.98 17.53; H122 2.01 15.69 16.91; H123 1.83 14.38 18.09; H124 3.14 15.55 18.26; F125 2.65 13.16 15.45; H126 4.94 10.53 14.19"}, "notes_on_the_results": {"doubts": ["Another proposed path, which might be lower, came to nothing in DFT. It reacted in another way first."]}, "run_times": ["relaxations with the learned potential PET-MAD and D3(BJ) (124 atoms): 180 s on 8 vCPUs (Intel Xeon).", "search for the step's paths with the learned potential PET-MAD and D3(BJ) (126 atoms): 4,112 s on 16 vCPUs (Intel Xeon).", "starts for a second search with the learned potential PET-MAD and D3(BJ) (126 atoms): 405 s on 8 vCPUs (AMD EPYC).", "searches for saddles and their ends with a learned potential, and not DFT (126 atoms): 45 s on one shared H100.", "single points on a second search's paths with the learned potential PET-MAD and D3(BJ) (126 atoms): 359 s on 4 vCPUs (AMD EPYC).", "search for the lowest product with the learned potential PET-MAD and D3(BJ) (126 atoms): 515 s on 16 vCPUs (AMD EPYC).", "first guesses at the step's saddles with the learned potential PET-MAD and D3(BJ) (126 atoms): 285 s on 16 vCPUs (Intel Xeon).", "relaxations with a learned potential, and not DFT (112 atoms): 46 s on one shared H100.", "checks of the proposed structures with the learned potential PET-MAD and D3(BJ) (126 atoms): 77 s on 8 vCPUs (AMD EPYC).", "single points of a molecule or a capped cluster in HSE06-D3(BJ), ωB97M-V, r²SCAN+rVV10, in a triple-zeta basis, in PySCF, 7 runs (2 to 20 atoms): 10 to 147 s each on 8 vCPUs (AMD EPYC, Intel Xeon).", "CCSD(T) of a molecule or a capped cluster in a triple-zeta basis, with MP2 in a quadruple-zeta one, in PySCF, 4 runs (2 to 18 atoms): 10 to 135 s each on 8 vCPUs (AMD EPYC, Intel Xeon).", "CCSD(T) of a molecule or a capped cluster in a triple-zeta basis, with MP2 in a quadruple-zeta one, in PySCF, 3 runs (20 atoms): 234 to 295 s each on 16 vCPUs (AMD EPYC)."]}